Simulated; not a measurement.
{"formula": "V12Al3As", "space_group": "Pmmm", "property": "Bader charges", "method": {"name": "r²SCAN, with Bader's analysis of the density", "program": "our DFT code", "known_error": "In our tests on over 100 crystals, our DFT code's and VASP's mean charges of an element differed by 0.01 e in the median, and by about 0.3 e at most, in perchlorates, where our DFT code's match a calculation with all the electrons."}, "notes": ["Sites are numbered by element in the order of the structure's list, and are given only where an element's atoms differ by 0.05 e or more.", "A Bader charge is not an oxidation state: in a salt it's usually smaller, and in an alloy it also counts how the atoms share the space.", "Our own script averages the atoms' charges, and gives any maximum of the density on a bond between two like atoms of a non-metal or metalloid to those atoms.", "Electrons between the atoms, as in an electride, count as an atom's unless the density has a maximum there.", "The remaining notes are on the crystal's structure and ground state.", "r²SCAN can give a metal moments that are too large, or that the real one lacks, and can choose the wrong order."], "caution": "The crystal's structure or ground state is in some doubt; see the notes after the results.", "values": {"mean_charges_e": {"V": 0.23, "Al": -0.41, "As": -1.51}, "charges_of_unlike_sites_e": {"V1": 0.15, "V2": 0.3, "V3": 0.18, "V4": 0.27, "V5": 0.24, "Al1": -0.47, "Al2": -0.38}, "mean_basin_volumes_Å3": {"V": 12.9, "Al": 14.8, "As": 19.1}}, "structure": {"cell": {"a": 4.793, "b": 4.772, "c": 9.563}, "sites": [["V", "2m", 0, 0.2522, 0], ["V", "2n", 0, 0.2534, 0.5], ["V", "2s", 0.5, 0, 0.1265], ["V", "2s", 0.5, 0, 0.3748], ["V", "4x", 0.2514, 0.5, 0.2542], ["Al", "1f", 0.5, 0.5, 0], ["Al", "2q", 0, 0, 0.252], ["As", "1h", 0.5, 0.5, 0.5]], "relaxed_in": "r²SCAN", "starting_structure": "a calculated one from the Alexandria database"}, "ground_state": {"method": "r²SCAN", "program": "our DFT code", "energy_above_hull_meV_per_atom": 80, "magnetic_order": "antiferromagnetic", "kind_of_order_is_decided_in_this_method": false}, "notes_on_the_results": {"notes": ["The remaining notes are on the crystal's structure and ground state.", "The magnetic order is undecided, since the lowest states are too close to rank with confidence.", "In its magnetic order, a distortion shifts atoms by up to 0.02 Å, which is averaged out in the structure that is given."]}, "run_times": {"this_property": ["Our DFT code, r²SCAN single point with Bader charges (32 atoms, 224 k-points, spin-polarised): 3.1 min on 16 vCPUs (AMD EPYC)."]}}